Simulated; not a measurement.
{"material": "amorphous Al₆₀Si₂₂Ti₁₈ oxide", "family": "silicate glasses and oxynitrides", "design": {"base": "Al", "second": "Si", "second_percent": 22, "third": "Ti", "third_percent": 18, "fourth": null, "fourth_percent": 0, "nitrogen": 0}, "nominal_atomic_percent": {"Al": 22.22, "O": 62.96, "Si": 8.15, "Ti": 6.67}, "method": "One cell of this glass, which learned potentials quenched from the melt and DFT then relaxed. One cell's values scatter about the glass's. Springs kept the hot anions from pairing. So fast a quench leaves more disorder than a real glass has, and the composition may really crystallise or unmix. VASP then calculated the cells in r²SCAN+rVV10 at one k-point, without spin. A learned potential proposes how the ions follow a strain or a field, and directions in which it slides are pinned. That can leave one cell's modulus a fifth too high. The moduli are Voigt's averages, an upper bound. Neighbours are counted within 1.32 times the cation's usual distance to its three nearest anions, and their means are over the cations. The mean bond length averages each kind of bond's median. The formation energy is from the elements' crystals and molecules, with no correction. The electrons' responses are plain r²SCAN's. The spectrum is of independent electrons on a finer mesh, with the empty bands raised by HSE06's shift. Tauc's line is fitted where α is 30,000 to 200,000 per cm, and no gap is given where it ends well below the cells' lowest transitions. The index is at 633 nm, from ε∞ in a finite field, with that spectrum's dispersion.", "check_against_measurements": {"summary": "Against measurements on dense films and bulk glasses of oxides and oxynitrides, this method's mean error, and its root-mean-square error in a change, were: density 1% low and 5% (45 cases); Young's modulus 18% low and 21% (29 cases); index 1% high and 3% (34 cases); dielectric constant κ 3% low and 37% (76 cases); Tauc gap 13% low and 23% (31 cases, and 1 with no value). Over amorphous materials of all sorts, they were 1% high and 2% for 50 bond lengths, and 1% high and 13% for 53 coordination numbers. No formation energy or thermal conductivity was compared.", "properties": {"density": {"bar": "met", "least_change_taken_as_resolved": "12%"}, "Young's modulus": {"bar": "missed, with an error in a change of 21% (23% among films), against a bar of 11% and 64% for predicting no change", "least_change_taken_as_resolved": "26%"}, "refractive index": {"bar": "missed, with an error in a change of 4.1% among films, against a bar of 3.5% and 19% for predicting no change", "least_change_taken_as_resolved": "7%"}, "dielectric constant κ": {"bar": "missed, with an error in a change of 37% (45% among films), against a bar of 15% and 90% for predicting no change", "least_change_taken_as_resolved": "45%"}, "Tauc gap": {"bar": "missed, with an error in a change of 23%, against a bar of 9% and 39% for predicting no change", "least_change_taken_as_resolved": "26%"}, "mean bond length": {"bar": "missed, with an error in a change of 2.7% among films, against a bar of 2% and 22% for predicting no change", "least_change_taken_as_resolved": "4%"}, "mean coordination number": {"bar": "missed, with an error in a change of 13% (15% among films), against a bar of 10% and 69% for predicting no change", "least_change_taken_as_resolved": "17%"}}}, "atoms_in_the_cell": {"Al": 22, "O": 63, "Si": 8, "Ti": 7}, "density_g_per_cm3": 2.966, "youngs_modulus_gpa": 93.104, "mean_coordination": 4.541, "mean_bond_length_angstrom": 1.796, "formation_energy_ev_per_atom": -3.134, "static_dielectric_constant": 8.891, "refractive_index": 1.738, "tauc_gap_ev": 4.488, "bulk_modulus_gpa": 70.259, "shear_modulus_gpa": 36.393, "electronic_dielectric_constant": 2.944, "hse06_gap_between_levels_at_gamma_ev": 4.72, "failures": [], "structure_from_the_learned_potential": {"cubic_cell_side_angstrom": 10.677, "positions_angstrom": {"Al": [[8.407, 10.066, 2.535], [9.427, 0.908, 5.051], [1.688, 6.833, 2.504], [5.214, 0.226, 10.386], [4.398, 3.137, 6.993], [0.919, 8.294, 10.321], [9.795, 5.768, 4.627], [6.978, 4.109, 8.57], [5.544, 8.408, 8.885], [8.324, 2.535, 2.683], [5.39, 2.372, 2.057], [1.121, 10.431, 3.236], [1.323, 2.031, 7.564], [2.824, 0.075, 0.692], [0.379, 3.094, 4.707], [7.36, 7.351, 6.434], [3.694, 0.88, 8.332], [1.838, 5.917, 5.861], [8.724, 4.692, 0.229], [5.02, 5.899, 6.916], [6.804, 6.698, 0.146], [5.749, 2.172, 4.668]], "O": [[7.22, 5.135, 9.994], [3.398, 5.507, 6.502], [4.908, 1.178, 3.299], [8.084, 4.692, 7.326], [2.345, 7.456, 9.837], [9.145, 7.127, 5.53], [0.525, 4.808, 5.183], [6.055, 7.091, 1.687], [8.147, 0.981, 1.798], [10.633, 9.228, 6.864], [4.942, 7.223, 10.06], [10.36, 10.424, 2.086], [7.628, 10.194, 7.852], [0.477, 7.489, 1.167], [10.315, 4.407, 10.39], [2.538, 8.749, 5.892], [6.513, 9.588, 2.579], [4.774, 9.969, 8.824], [7.479, 2.419, 8.972], [2.398, 6.724, 4.295], [9.616, 2.335, 3.897], [3.896, 3.277, 2.046], [5.77, 7.397, 7.485], [5.861, 1.774, 0.504], [1.249, 10.087, 0.053], [1.77, 8.757, 3.234], [1.906, 5.163, 2.059], [8.623, 6.29, 0.96], [4.123, 2.708, 5.232], [0.065, 10.465, 4.671], [6.806, 8.603, 5.372], [4.408, 8.665, 3.913], [0.65, 6.752, 6.881], [4.365, 9.823, 0.905], [8.618, 7.783, 7.694], [6.965, 10.536, 10.262], [0.478, 1.96, 6.051], [1.718, 2.872, 3.671], [9.34, 0.159, 10.221], [8.56, 1.514, 6.428], [3.736, 5.215, 0.205], [2.924, 2.64, 7.772], [8.494, 4.63, 4.617], [7.145, 8.116, 9.798], [0.372, 2.4, 8.906], [0.075, 1.913, 0.722], [6.666, 2.873, 3.231], [3.555, 1.018, 10.103], [2.087, 0.326, 7.621], [10.065, 8.45, 9.573], [8.157, 10.624, 4.194], [2.43, 0.323, 4.665], [8.235, 3.289, 1.096], [6.46, 5.849, 5.746], [10.356, 6.41, 3.105], [5.345, 4.434, 7.886], [2.051, 3.342, 0.125], [6.101, 0.666, 5.616], [6.543, 3.19, 5.892], [2.283, 0.669, 2.209], [3.308, 7.426, 1.591], [5.19, 1.676, 7.747], [8.792, 8.435, 2.198]], "Si": [[10.042, 7.719, 6.832], [2.866, 4.235, 1.191], [10.583, 0.328, 0.579], [3.518, 6.804, 0.06], [9.666, 7.194, 1.841], [7.46, 4.514, 5.845], [0.542, 3.086, 10.331], [2.878, 8.312, 4.376]], "Ti": [[3.081, 1.786, 3.792], [1.375, 10.166, 6.122], [6.329, 9.945, 4.451], [5.069, 8.484, 2.106], [7.095, 1.146, 7.309], [8.483, 9.262, 9.217], [7.726, 1.465, 10.668]]}}, "structure_relaxed_by_dft": {"cubic_cell_side_angstrom": 10.656, "positions_angstrom": {"Al": [[8.393, 10.057, 2.521], [9.416, 0.905, 5.063], [1.677, 6.815, 2.5], [5.199, 0.233, 10.368], [4.335, 3.182, 6.98], [0.929, 8.28, 10.289], [9.796, 5.774, 4.621], [6.976, 4.094, 8.548], [5.57, 8.42, 8.865], [8.297, 2.545, 2.68], [5.366, 2.358, 2.056], [1.112, 10.402, 3.235], [1.286, 2.023, 7.544], [2.816, 0.075, 0.693], [0.355, 3.093, 4.692], [7.354, 7.341, 6.411], [3.672, 0.9, 8.315], [1.846, 5.881, 5.862], [8.716, 4.696, 0.214], [5.027, 5.893, 6.898], [6.799, 6.687, 0.156], [5.731, 2.163, 4.667]], "O": [[7.207, 5.132, 9.969], [3.412, 5.431, 6.48], [4.889, 1.165, 3.304], [8.095, 4.67, 7.308], [2.351, 7.433, 9.809], [9.148, 7.133, 5.52], [0.533, 4.796, 5.178], [6.059, 7.052, 1.71], [8.127, 0.991, 1.796], [10.599, 9.225, 6.879], [4.953, 7.253, 10.064], [10.334, 10.414, 2.085], [7.526, 10.111, 7.838], [0.489, 7.492, 1.162], [10.307, 4.419, 10.348], [2.543, 8.73, 5.894], [6.496, 9.581, 2.559], [4.769, 9.969, 8.799], [7.454, 2.409, 8.959], [2.393, 6.691, 4.297], [9.58, 2.321, 3.894], [3.863, 3.245, 2.04], [5.767, 7.393, 7.469], [5.846, 1.773, 0.504], [1.246, 10.069, 0.052], [1.759, 8.728, 3.246], [1.896, 5.151, 2.032], [8.621, 6.282, 0.959], [4.107, 2.721, 5.216], [0.061, 10.423, 4.673], [6.8, 8.57, 5.33], [4.395, 8.636, 3.9], [0.666, 6.737, 6.88], [4.35, 9.805, 0.907], [8.597, 7.755, 7.687], [6.948, 10.518, 10.261], [0.436, 1.954, 6.031], [1.681, 2.859, 3.643], [9.322, 0.165, 10.194], [8.538, 1.436, 6.462], [3.769, 5.209, 0.214], [2.871, 2.663, 7.752], [8.502, 4.63, 4.592], [7.155, 8.1, 9.795], [0.332, 2.365, 8.889], [0.092, 1.924, 0.732], [6.638, 2.864, 3.218], [3.539, 1.023, 10.084], [2.07, 0.336, 7.609], [10.051, 8.419, 9.552], [8.141, 10.62, 4.181], [2.416, 0.338, 4.668], [8.238, 3.293, 1.088], [6.463, 5.834, 5.732], [10.367, 6.418, 3.103], [5.354, 4.428, 7.86], [2.059, 3.351, 0.078], [6.071, 0.649, 5.609], [6.573, 3.16, 5.862], [2.271, 0.659, 2.211], [3.299, 7.41, 1.596], [5.147, 1.706, 7.709], [8.777, 8.428, 2.195]], "Si": [[10.032, 7.704, 6.842], [2.864, 4.223, 1.17], [10.566, 0.337, 0.575], [3.527, 6.799, 0.063], [9.661, 7.191, 1.835], [7.469, 4.497, 5.823], [0.539, 3.085, 10.297], [2.874, 8.278, 4.378]], "Ti": [[3.062, 1.795, 3.778], [1.373, 10.137, 6.119], [6.329, 9.928, 4.428], [5.063, 8.453, 2.102], [7.042, 1.11, 7.303], [8.475, 9.243, 9.191], [7.713, 1.466, 10.649]]}}, "run_times": ["melt and quench on the learned potential PET-MAD-S 1.6 (with VASP's single points, to correct its pressure), 6 runs (97 to 100 atoms): 6,157 to 6,892 s each on 4 vCPUs (AMD EPYC).", "r²SCAN+rVV10 relaxation in VASP, 6 runs (97 to 100 atoms): 379 to 1,266 s each on 16 vCPUs (AMD EPYC).", "r²SCAN response to a field in VASP, 4 runs (97 to 100 atoms): 1,277 to 1,720 s each on 16 vCPUs (AMD EPYC, Intel Xeon).", "r²SCAN+rVV10 force constants in VASP, 4 runs (97 to 100 atoms): 704 to 968 s each on 16 vCPUs (AMD EPYC).", "r²SCAN+rVV10 elastic constants in VASP, 6 runs (97 to 100 atoms): 664 to 1,671 s each on 16 vCPUs (AMD EPYC).", "HSE06 levels in VASP, 4 runs (97 to 100 atoms): 122 to 237 s each on 16 vCPUs (AMD EPYC).", "r²SCAN optical spectrum in VASP, 4 runs (97 to 100 atoms): 384 to 660 s each on 16 vCPUs (AMD EPYC, Intel Xeon)."]}